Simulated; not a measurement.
{"formula": "SrPb2SnCl8", "space_group": "Pmmm", "property": "band gap", "method": {"name": "HSE06, without phonons or spin–orbit coupling, but for the values that name the coupling", "program": "dft", "known_error": "In our tests on ten halides of Tl or Pb, HSE06 without spin–orbit coupling missed the measured gap by 0.3 eV on average, either way."}, "notes": ["The change that spin–orbit coupling makes to the gap is from HSE06 made self-consistent with it.", "In our tests on five halides of Tl or Pb, HSE06's gap with the coupling was 0.4 to 1.0 eV narrower than the measured one.", "Coordinates of k are in the reciprocal axes of the conventional cell."], "caution": "The crystal's structure or ground state is in some doubt; see the notes after the results.", "values": {"band_gap_eV": 3.92, "gap_type": "indirect", "valence_top_at": "zone-boundary point k = (0.5, 0.5, 0)", "conduction_bottom_at": "zone-boundary point k = (0, 0.5, 0)", "least_direct_gap_eV": 4.26, "least_direct_gap_at": "zone-boundary point k = (0, 0.5, 0)", "band_gap_with_spin_orbit_eV": 3.45, "least_direct_gap_with_spin_orbit_eV": 3.78}, "structure": {"cell": {"a": 4.911, "b": 6.935, "c": 9.788}, "sites": [["Sr", "1a", 0, 0, 0], ["Pb", "2t", 0.5, 0.5, 0.2513], ["Sn", "1c", 0, 0, 0.5], ["Cl", "2o", 0.5, 0.2494, 0], ["Cl", "2p", 0.5, 0.2463, 0.5], ["Cl", "4u", 0, 0.2484, 0.2521]], "relaxed_in": "r²SCAN+rVV10", "starting_structure": "a calculated one from the Alexandria database"}, "ground_state": {"method": "r²SCAN+rVV10", "program": "dft", "energy_above_hull_meV_per_atom": 39, "band_gap_eV": 3.33, "band_gap_with_spin_orbit_eV": 2.85, "magnetic_order": "none"}, "notes_on_the_results": {"notes": ["The remaining notes are on the crystal's structure and ground state.", "The crystal's relaxation moved far from the starting structure.", "The crystal's relaxation began in space group P2/m with 12 atoms in the primitive cell, and ended within 0.03 Å of the higher symmetry of space group Pmmm."]}, "run_times": {"this_property": ["HSE06 single point with band energies, 2 runs (12 atoms): 9 s (12 k-points, bands at 1 k-point) and 28 s (16 k-points, bands at 6 k-points) on 16 vCPUs (Intel Xeon).", "HSE06+SOC single point with band energies (12 atoms, 12 k-points, bands at 1 k-point): 63 s on 16 vCPUs (Intel Xeon).", "Together these used 27 vCPU-minutes."]}}